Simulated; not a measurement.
{"formula": "ScRuZn2", "space_group": "I4/mmm", "property": "relaxed structure and formation energy", "method": {"name": "r²SCAN", "program": "dft", "known_error": "On alloys and other crystals with few anions or none in our tests, it missed measured formation enthalpies by 0.05 eV per atom and volumes by 1.5% on average. Its competing phases and elements may have used one too. Put on one zero, their energies agreed within 0.13 meV per atom in nine of ten, but about one magnetic run in fifty ended in another state."}, "notes": ["A learned potential took the relaxation's first steps, and DFT finished it. No distortion of lower symmetry was looked for, except any that an order of spins or orbitals brings, so the crystal may be unstable against one.", "The hull is built from a list of measured and predicted phases of these elements, in the same method. Most of those were relaxed by a learned potential and then loosely by DFT, which in a few left the potential's cell as it was.", "In our tests the cohesive energies of 22 transition metals missed by 0.4 eV per atom on average, and a compound carries its elements' errors in proportion.", "The states at the Fermi level are averaged over about 0.1 eV.", "Our list of phases has no other structure of this formula, so none was compared."], "values": {"formation_energy_eV_per_atom": -0.437, "energy_above_hull_meV_per_atom": 0, "cohesive_energy_eV_per_atom": 3.75, "band_gap_eV": 0.0, "states_at_fermi_level_per_eV_per_atom": 0.34, "unenhanced_sommerfeld_coefficient_mJ_per_K2_per_mol_of_atoms": 0.8, "density_g_per_cm3": 7.68, "volume_Å3_per_atom": 14.95, "magnetic_order": "none", "dimensions_of_bonding": 3, "is_polar": false, "nearest_neighbours_Å": {"Sc–Ru": 2.69, "Zn–Zn": 2.69}, "neighbours": {"Sc": "4 Ru at 2.69 Å and 8 Zn at 2.81 Å [cuboctahedron]", "Ru": "4 Sc at 2.69 Å and 8 Zn at 2.81 Å [cuboctahedron]", "Zn": "4 Zn at 2.69 Å, 4 Sc at 2.81 Å and 4 Ru at 2.81 Å [cuboctahedron]"}, "shortest_distances_of_other_pairs_Å": {"Sc–Sc": 3.81, "Ru–Ru": 3.81}, "lowest_mixture_of_other_formulas": [{"formula": "ScRuZn4", "space_group": "F-43m", "share_of_atoms": 0.722, "formation_energy_eV_per_atom": -0.362, "structure_is_from": "Alexandria"}, {"formula": "Sc6Ru5Zn", "space_group": "Immm", "share_of_atoms": 0.222, "formation_energy_eV_per_atom": -0.591, "structure_is_from": "Alexandria"}, {"formula": "ScRu2", "space_group": "P6_3/mmc", "share_of_atoms": 0.056, "formation_energy_eV_per_atom": -0.404, "structure_is_from": "the Materials Project"}], "energy_above_that_mixture_meV_per_atom": -23}, "structure": {"cell": {"a": 3.81, "c": 8.241}, "sites": [["Sc", "2a", 0, 0, 0], ["Ru", "2b", 0, 0, 0.5], ["Zn", "4d", 0, 0.5, 0.25]], "relaxed_in": "r²SCAN", "before_relaxation": {"source": "a calculated one from the Alexandria database", "space_group": "I4/mmm", "cell": {"a": 3.846, "c": 8.317}, "sites": [["Sc", "2a", 0, 0, 0], ["Ru", "2b", 0, 0, 0.5], ["Zn", "4d", 0, 0.5, 0.25]]}}, "notes_on_the_results": {"notes": ["The formation energy is relative to hcp Sc (ferromagnetic in r²SCAN, unlike the real metal; the moments lower it by about 40 meV per atom), hcp Ru and hcp Zn.", "The relaxed crystal is itself among the listed phases, one from Alexandria.", "No lower state came from starting with parallel or opposed spins."]}, "run_times": {"relaxation_and_ground_state": ["The learned potential PET-MAD, first guess at the structure, which DFT may not use (4 atoms): 11 s on 4 vCPUs (Intel Xeon).", "r²SCAN single point, 8 runs: from 7 s (4 atoms, 600 k-points, light settings) to 33 s (8 atoms, 300 k-points, spin-polarised, light settings) on 4 vCPUs (AMD EPYC), summing to 1.9 min.", "r²SCAN relaxation (4 atoms, 600 k-points, 6 steps): 12 s on 4 vCPUs (AMD EPYC).", "r²SCAN relaxation (4 atoms, 3,888 k-points, 6 steps): 12 s on 16 vCPUs (AMD EPYC).", "r²SCAN single point with band energies (4 atoms, 800 k-points, bands at 301 k-points): 12 s on 4 vCPUs (AMD EPYC).", "Together these used 13 vCPU-minutes."]}}